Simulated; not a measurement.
{"series": "on amorphous SiO₂ with 4.1 OH per nm²: a precursor of Si binds at O–H and loses nPr as C₃H₈", "what_changes": "the rest of the precursor", "about": "These values are gathered from the members' own records, and the series may have further members that aren't given here. A pair of members is compared in the methods that have both. The methods disagree on it if two put it in opposite orders, each by more than any stated margin, and it's otherwise too close to tell if one is within that margin. Signs are counted likewise. A percentage is null where the mean size is within the margin. Agreement between methods doesn't show that they're right.", "quantities": [{"quantity": "the barrier from the lowest earlier minimum on the surface to the saddle, in eV", "methods_and_checks": ["Plane-wave PAW DFT on slabs in the DFT code, with no zero-point terms. A learned potential proposed the structures, r²SCAN+rVV10 converged them, and any other method is a single point on those. This sort of step missed our check against measurements. Against 4 measured apparent activation energies, of silanes with silica's OH and of water with Al–CH₃, with zero-point terms added, r²SCAN+rVV10 was off by 0.27 eV on average (31% of their mean size), and too low in 2. On the same structures the error was 0.26 eV (30%) in HSE06-D3(BJ), 0.28 eV (33%) in rev-vdW-DF2, 0.48 eV (56%) in RPBE. Of 5 differences over 0.3 eV between those cases, r²SCAN+rVV10 had the right sign in 3, and was off by 0.45 eV (55%) on average. One reference was measured in supercritical CO₂, and one is our slope through two measured rates. No barrier of a metal precursor, or on a nitride, was checked. As a rough test of energies, one molecule's ligand exchanges in r²SCAN+rVV10 released this share of a whole cycle's measured heat, which includes the film's condensation: 72% for Al₂O₃. RPBE has no dispersion term, so can put a state that dispersion binds, as it does a large adsorbed molecule, far too high. The methods' agreement is therefore also counted without it. A value “on a cluster” is a hybrid's on the slab, corrected to the named method on a cluster that is cut from it, and so isn't independent of that hybrid's."], "members": [{"member": "Si(nPr)(OMe)₃", "note": "It lies at whichever site of one amorphous patch its own search chose, so a difference from another member can be that of their sites.", "r²SCAN+rVV10": 2.11, "CCSD(T) on a cluster": 2.4, "HSE06-D3(BJ)": 2.33, "rev-vdW-DF2": 2.16, "RPBE": 2.39, "ωB97M-V": 2.34}, {"member": "Si(nPr)Cl₃", "note": "It lies at whichever site of one amorphous patch its own search chose, so a difference from another member can be that of their sites.", "r²SCAN+rVV10": 2.07, "CCSD(T) on a cluster": 2.31, "HSE06-D3(BJ)": 2.15, "rev-vdW-DF2": 2.06, "RPBE": 2.02, "ωB97M-V": 2.28}], "agreement": {"margin": 0.03, "all methods but CCSD(T) on a cluster and RPBE": {"on_each_member's_sign": {"agree": 2, "disagree": 0}, "on_each_pair's_order": {"agree": 1, "disagree": 0}}, "all methods": {"on_each_member's_sign": {"agree": 2, "disagree": 0}, "on_each_pair's_order": {"agree": 1, "disagree": 0}}, "HSE06-D3(BJ) against r²SCAN+rVV10": {"on_each_member's_sign": {"agree": 2, "disagree": 0}, "on_each_pair's_order": {"agree": 1, "disagree": 0}, "mean_difference": 0.15, "mean_absolute_difference_as_percent_of_the_mean_size": 7.2, "mean_absolute_difference_in_changes_between_members_as_percent_of_their_mean_size": 350.0}, "rev-vdW-DF2 against r²SCAN+rVV10": {"on_each_member's_sign": {"agree": 2, "disagree": 0}, "on_each_pair's_order": {"agree": 1, "disagree": 0}, "mean_difference": 0.02, "mean_absolute_difference_as_percent_of_the_mean_size": 1.4, "mean_absolute_difference_in_changes_between_members_as_percent_of_their_mean_size": 150.0}, "ωB97M-V against r²SCAN+rVV10": {"on_each_member's_sign": {"agree": 2, "disagree": 0}, "on_each_pair's_order": {"agree": 1, "disagree": 0}, "mean_difference": 0.22, "mean_absolute_difference_as_percent_of_the_mean_size": 10.5, "mean_absolute_difference_in_changes_between_members_as_percent_of_their_mean_size": 50.0}, "CCSD(T) on a cluster against r²SCAN+rVV10": {"on_each_member's_sign": {"agree": 2, "disagree": 0}, "on_each_pair's_order": {"agree": 1, "disagree": 0}, "mean_difference": 0.265, "mean_absolute_difference_as_percent_of_the_mean_size": 12.7, "mean_absolute_difference_in_changes_between_members_as_percent_of_their_mean_size": 125.0}, "RPBE against r²SCAN+rVV10": {"on_each_member's_sign": {"agree": 2, "disagree": 0}, "on_each_pair's_order": {"agree": 1, "disagree": 0}, "mean_difference": 0.115, "mean_absolute_difference_as_percent_of_the_mean_size": 7.9, "mean_absolute_difference_in_changes_between_members_as_percent_of_their_mean_size": 825.0}}}, {"quantity": "the largest rise on the whole way from the reactants to the products, any desorption included, in eV", "methods_and_checks": ["Plane-wave PAW DFT on slabs in the DFT code, with no zero-point terms. A learned potential proposed the structures, r²SCAN+rVV10 converged them, and any other method is a single point on those. This sort of step missed our check against measurements. Against 4 measured apparent activation energies, of silanes with silica's OH and of water with Al–CH₃, with zero-point terms added, r²SCAN+rVV10 was off by 0.27 eV on average (31% of their mean size), and too low in 2. On the same structures the error was 0.26 eV (30%) in HSE06-D3(BJ), 0.28 eV (33%) in rev-vdW-DF2, 0.48 eV (56%) in RPBE. Of 5 differences over 0.3 eV between those cases, r²SCAN+rVV10 had the right sign in 3, and was off by 0.45 eV (55%) on average. One reference was measured in supercritical CO₂, and one is our slope through two measured rates. No barrier of a metal precursor, or on a nitride, was checked. As a rough test of energies, one molecule's ligand exchanges in r²SCAN+rVV10 released this share of a whole cycle's measured heat, which includes the film's condensation: 72% for Al₂O₃. RPBE has no dispersion term, so can put a state that dispersion binds, as it does a large adsorbed molecule, far too high. The methods' agreement is therefore also counted without it. A value “on a cluster” is a hybrid's on the slab, corrected to the named method on a cluster that is cut from it, and so isn't independent of that hybrid's."], "members": [{"member": "Si(nPr)(OMe)₃", "note": "It lies at whichever site of one amorphous patch its own search chose, so a difference from another member can be that of their sites.", "r²SCAN+rVV10": 2.11, "CCSD(T) on a cluster": 2.4, "HSE06-D3(BJ)": 2.33, "rev-vdW-DF2": 2.16, "RPBE": 2.44, "ωB97M-V": 2.34}, {"member": "Si(nPr)Cl₃", "note": "It lies at whichever site of one amorphous patch its own search chose, so a difference from another member can be that of their sites.", "r²SCAN+rVV10": 2.07, "CCSD(T) on a cluster": 2.31, "HSE06-D3(BJ)": 2.15, "rev-vdW-DF2": 2.06, "RPBE": 2.46, "ωB97M-V": 2.28}], "agreement": {"margin": 0.03, "all methods but CCSD(T) on a cluster and RPBE": {"on_each_member's_sign": {"agree": 2, "disagree": 0}, "on_each_pair's_order": {"agree": 1, "disagree": 0}}, "all methods": {"on_each_member's_sign": {"agree": 2, "disagree": 0}, "on_each_pair's_order": {"agree": 0, "disagree": 0, "too_close_to_tell": 1}}, "HSE06-D3(BJ) against r²SCAN+rVV10": {"on_each_member's_sign": {"agree": 2, "disagree": 0}, "on_each_pair's_order": {"agree": 1, "disagree": 0}, "mean_difference": 0.15, "mean_absolute_difference_as_percent_of_the_mean_size": 7.2, "mean_absolute_difference_in_changes_between_members_as_percent_of_their_mean_size": 350.0}, "rev-vdW-DF2 against r²SCAN+rVV10": {"on_each_member's_sign": {"agree": 2, "disagree": 0}, "on_each_pair's_order": {"agree": 1, "disagree": 0}, "mean_difference": 0.02, "mean_absolute_difference_as_percent_of_the_mean_size": 1.4, "mean_absolute_difference_in_changes_between_members_as_percent_of_their_mean_size": 150.0}, "ωB97M-V against r²SCAN+rVV10": {"on_each_member's_sign": {"agree": 2, "disagree": 0}, "on_each_pair's_order": {"agree": 1, "disagree": 0}, "mean_difference": 0.22, "mean_absolute_difference_as_percent_of_the_mean_size": 10.5, "mean_absolute_difference_in_changes_between_members_as_percent_of_their_mean_size": 50.0}, "CCSD(T) on a cluster against r²SCAN+rVV10": {"on_each_member's_sign": {"agree": 2, "disagree": 0}, "on_each_pair's_order": {"agree": 1, "disagree": 0}, "mean_difference": 0.265, "mean_absolute_difference_as_percent_of_the_mean_size": 12.7, "mean_absolute_difference_in_changes_between_members_as_percent_of_their_mean_size": 125.0}, "RPBE against r²SCAN+rVV10": {"on_each_member's_sign": {"agree": 2, "disagree": 0}, "on_each_pair's_order": {"agree": 0, "disagree": 0, "too_close_to_tell": 1}, "mean_difference": 0.36, "mean_absolute_difference_as_percent_of_the_mean_size": 17.2, "mean_absolute_difference_in_changes_between_members_as_percent_of_their_mean_size": 150.0}}}, {"quantity": "the saddle's energy from the gas, in eV", "methods_and_checks": ["Plane-wave PAW DFT on slabs in the DFT code, with no zero-point terms. A learned potential proposed the structures, r²SCAN+rVV10 converged them, and any other method is a single point on those. This sort of step missed our check against measurements. Against 4 measured apparent activation energies, of silanes with silica's OH and of water with Al–CH₃, with zero-point terms added, r²SCAN+rVV10 was off by 0.27 eV on average (31% of their mean size), and too low in 2. On the same structures the error was 0.26 eV (30%) in HSE06-D3(BJ), 0.28 eV (33%) in rev-vdW-DF2, 0.48 eV (56%) in RPBE. Of 5 differences over 0.3 eV between those cases, r²SCAN+rVV10 had the right sign in 3, and was off by 0.45 eV (55%) on average. One reference was measured in supercritical CO₂, and one is our slope through two measured rates. No barrier of a metal precursor, or on a nitride, was checked. As a rough test of energies, one molecule's ligand exchanges in r²SCAN+rVV10 released this share of a whole cycle's measured heat, which includes the film's condensation: 72% for Al₂O₃. RPBE has no dispersion term, so can put a state that dispersion binds, as it does a large adsorbed molecule, far too high. The methods' agreement is therefore also counted without it. A value “on a cluster” is a hybrid's on the slab, corrected to the named method on a cluster that is cut from it, and so isn't independent of that hybrid's."], "members": [{"member": "Si(nPr)(OMe)₃", "note": "It lies at whichever site of one amorphous patch its own search chose, so a difference from another member can be that of their sites.", "r²SCAN+rVV10": 0.7, "CCSD(T) on a cluster": 0.94, "HSE06-D3(BJ)": 0.79, "rev-vdW-DF2": 0.81, "RPBE": 2.44, "ωB97M-V": 0.88}, {"member": "Si(nPr)Cl₃", "note": "It lies at whichever site of one amorphous patch its own search chose, so a difference from another member can be that of their sites.", "r²SCAN+rVV10": 1.27, "CCSD(T) on a cluster": 1.45, "HSE06-D3(BJ)": 1.22, "rev-vdW-DF2": 1.31, "RPBE": 2.46, "ωB97M-V": 1.41}], "agreement": {"margin": 0.03, "all methods but CCSD(T) on a cluster and RPBE": {"on_each_member's_sign": {"agree": 2, "disagree": 0}, "on_each_pair's_order": {"agree": 1, "disagree": 0}}, "all methods": {"on_each_member's_sign": {"agree": 2, "disagree": 0}, "on_each_pair's_order": {"agree": 0, "disagree": 0, "too_close_to_tell": 1}}, "HSE06-D3(BJ) against r²SCAN+rVV10": {"on_each_member's_sign": {"agree": 2, "disagree": 0}, "on_each_pair's_order": {"agree": 1, "disagree": 0}, "mean_difference": 0.02, "mean_absolute_difference_as_percent_of_the_mean_size": 7.1, "mean_absolute_difference_in_changes_between_members_as_percent_of_their_mean_size": 24.6}, "rev-vdW-DF2 against r²SCAN+rVV10": {"on_each_member's_sign": {"agree": 2, "disagree": 0}, "on_each_pair's_order": {"agree": 1, "disagree": 0}, "mean_difference": 0.075, "mean_absolute_difference_as_percent_of_the_mean_size": 7.6, "mean_absolute_difference_in_changes_between_members_as_percent_of_their_mean_size": 12.3}, "ωB97M-V against r²SCAN+rVV10": {"on_each_member's_sign": {"agree": 2, "disagree": 0}, "on_each_pair's_order": {"agree": 1, "disagree": 0}, "mean_difference": 0.16, "mean_absolute_difference_as_percent_of_the_mean_size": 16.2, "mean_absolute_difference_in_changes_between_members_as_percent_of_their_mean_size": 7.0}, "CCSD(T) on a cluster against r²SCAN+rVV10": {"on_each_member's_sign": {"agree": 2, "disagree": 0}, "on_each_pair's_order": {"agree": 1, "disagree": 0}, "mean_difference": 0.21, "mean_absolute_difference_as_percent_of_the_mean_size": 21.3, "mean_absolute_difference_in_changes_between_members_as_percent_of_their_mean_size": 10.5}, "RPBE against r²SCAN+rVV10": {"on_each_member's_sign": {"agree": 2, "disagree": 0}, "on_each_pair's_order": {"agree": 0, "disagree": 0, "too_close_to_tell": 1}, "mean_difference": 1.46, "mean_absolute_difference_as_percent_of_the_mean_size": 148.7, "mean_absolute_difference_in_changes_between_members_as_percent_of_their_mean_size": 96.5}}}, {"quantity": "the adsorption energy, in eV", "methods_and_checks": ["Plane-wave PAW DFT on slabs in the DFT code, with no zero-point terms. A learned potential proposed the structures, r²SCAN+rVV10 converged them, and any other method is a single point on those. This sort of step missed our check against measurements. Against 4 measured apparent activation energies, of silanes with silica's OH and of water with Al–CH₃, with zero-point terms added, r²SCAN+rVV10 was off by 0.27 eV on average (31% of their mean size), and too low in 2. On the same structures the error was 0.26 eV (30%) in HSE06-D3(BJ), 0.28 eV (33%) in rev-vdW-DF2, 0.48 eV (56%) in RPBE. Of 5 differences over 0.3 eV between those cases, r²SCAN+rVV10 had the right sign in 3, and was off by 0.45 eV (55%) on average. One reference was measured in supercritical CO₂, and one is our slope through two measured rates. No barrier of a metal precursor, or on a nitride, was checked. As a rough test of energies, one molecule's ligand exchanges in r²SCAN+rVV10 released this share of a whole cycle's measured heat, which includes the film's condensation: 72% for Al₂O₃. RPBE has no dispersion term, so can put a state that dispersion binds, as it does a large adsorbed molecule, far too high. The methods' agreement is therefore also counted without it. A value “on a cluster” is a hybrid's on the slab, corrected to the named method on a cluster that is cut from it, and so isn't independent of that hybrid's."], "members": [{"member": "Si(nPr)(OMe)₃", "note": "It lies at whichever site of one amorphous patch its own search chose, so a difference from another member can be that of their sites.", "r²SCAN+rVV10": -1.41, "CCSD(T) on a cluster": -1.46, "HSE06-D3(BJ)": -1.53, "rev-vdW-DF2": -1.35, "RPBE": 0.05, "ωB97M-V": -1.45}, {"member": "Si(nPr)Cl₃", "note": "It lies at whichever site of one amorphous patch its own search chose, so a difference from another member can be that of their sites.", "r²SCAN+rVV10": -0.79, "CCSD(T) on a cluster": -0.86, "HSE06-D3(BJ)": -0.93, "rev-vdW-DF2": -0.74, "RPBE": 0.44, "ωB97M-V": -0.87}], "agreement": {"margin": 0.03, "all methods but CCSD(T) on a cluster and RPBE": {"on_each_member's_sign": {"agree": 2, "disagree": 0}, "on_each_pair's_order": {"agree": 1, "disagree": 0}}, "all methods": {"on_each_member's_sign": {"agree": 0, "disagree": 2}, "on_each_pair's_order": {"agree": 1, "disagree": 0}}, "HSE06-D3(BJ) against r²SCAN+rVV10": {"on_each_member's_sign": {"agree": 2, "disagree": 0}, "on_each_pair's_order": {"agree": 1, "disagree": 0}, "mean_difference": -0.13, "mean_absolute_difference_as_percent_of_the_mean_size": 11.8, "mean_absolute_difference_in_changes_between_members_as_percent_of_their_mean_size": 3.2}, "rev-vdW-DF2 against r²SCAN+rVV10": {"on_each_member's_sign": {"agree": 2, "disagree": 0}, "on_each_pair's_order": {"agree": 1, "disagree": 0}, "mean_difference": 0.055, "mean_absolute_difference_as_percent_of_the_mean_size": 5.0, "mean_absolute_difference_in_changes_between_members_as_percent_of_their_mean_size": 1.6}, "ωB97M-V against r²SCAN+rVV10": {"on_each_member's_sign": {"agree": 2, "disagree": 0}, "on_each_pair's_order": {"agree": 1, "disagree": 0}, "mean_difference": -0.06, "mean_absolute_difference_as_percent_of_the_mean_size": 5.5, "mean_absolute_difference_in_changes_between_members_as_percent_of_their_mean_size": 6.5}, "CCSD(T) on a cluster against r²SCAN+rVV10": {"on_each_member's_sign": {"agree": 2, "disagree": 0}, "on_each_pair's_order": {"agree": 1, "disagree": 0}, "mean_difference": -0.06, "mean_absolute_difference_as_percent_of_the_mean_size": 5.5, "mean_absolute_difference_in_changes_between_members_as_percent_of_their_mean_size": 3.2}, "RPBE against r²SCAN+rVV10": {"on_each_member's_sign": {"agree": 0, "disagree": 2}, "on_each_pair's_order": {"agree": 1, "disagree": 0}, "mean_difference": 1.34, "mean_absolute_difference_as_percent_of_the_mean_size": 122.3, "mean_absolute_difference_in_changes_between_members_as_percent_of_their_mean_size": 37.1}}}, {"quantity": "the reaction energy, in eV", "methods_and_checks": ["Plane-wave PAW DFT on slabs in the DFT code, with no zero-point terms. A learned potential proposed the structures, r²SCAN+rVV10 converged them, and any other method is a single point on those. This sort of step missed our check against measurements. Against 4 measured apparent activation energies, of silanes with silica's OH and of water with Al–CH₃, with zero-point terms added, r²SCAN+rVV10 was off by 0.27 eV on average (31% of their mean size), and too low in 2. On the same structures the error was 0.26 eV (30%) in HSE06-D3(BJ), 0.28 eV (33%) in rev-vdW-DF2, 0.48 eV (56%) in RPBE. Of 5 differences over 0.3 eV between those cases, r²SCAN+rVV10 had the right sign in 3, and was off by 0.45 eV (55%) on average. One reference was measured in supercritical CO₂, and one is our slope through two measured rates. No barrier of a metal precursor, or on a nitride, was checked. As a rough test of energies, one molecule's ligand exchanges in r²SCAN+rVV10 released this share of a whole cycle's measured heat, which includes the film's condensation: 72% for Al₂O₃. RPBE has no dispersion term, so can put a state that dispersion binds, as it does a large adsorbed molecule, far too high. The methods' agreement is therefore also counted without it. A value “on a cluster” is a hybrid's on the slab, corrected to the named method on a cluster that is cut from it, and so isn't independent of that hybrid's."], "members": [{"member": "Si(nPr)(OMe)₃", "note": "In RPBE another of its products lies lower. It lies at whichever site of one amorphous patch its own search chose, so a difference from another member can be that of their sites.", "r²SCAN+rVV10": -2.18, "HSE06-D3(BJ)": -2.19, "rev-vdW-DF2": -2.03, "RPBE": -1.33, "ωB97M-V": -2.17}, {"member": "Si(nPr)Cl₃", "note": "It lies at whichever site of one amorphous patch its own search chose, so a difference from another member can be that of their sites.", "r²SCAN+rVV10": -1.43, "CCSD(T) on a cluster": -1.48, "HSE06-D3(BJ)": -1.47, "rev-vdW-DF2": -1.3, "RPBE": -0.86, "ωB97M-V": -1.43}], "agreement": {"margin": 0.03, "all methods but RPBE and CCSD(T) on a cluster": {"on_each_member's_sign": {"agree": 2, "disagree": 0}, "on_each_pair's_order": {"agree": 1, "disagree": 0}}, "all methods": {"on_each_member's_sign": {"agree": 2, "disagree": 0}, "on_each_pair's_order": {"agree": 1, "disagree": 0}}, "HSE06-D3(BJ) against r²SCAN+rVV10": {"on_each_member's_sign": {"agree": 2, "disagree": 0}, "on_each_pair's_order": {"agree": 1, "disagree": 0}, "mean_difference": -0.025, "mean_absolute_difference_as_percent_of_the_mean_size": 1.4, "mean_absolute_difference_in_changes_between_members_as_percent_of_their_mean_size": 4.0}, "rev-vdW-DF2 against r²SCAN+rVV10": {"on_each_member's_sign": {"agree": 2, "disagree": 0}, "on_each_pair's_order": {"agree": 1, "disagree": 0}, "mean_difference": 0.14, "mean_absolute_difference_as_percent_of_the_mean_size": 7.8, "mean_absolute_difference_in_changes_between_members_as_percent_of_their_mean_size": 2.7}, "ωB97M-V against r²SCAN+rVV10": {"on_each_member's_sign": {"agree": 2, "disagree": 0}, "on_each_pair's_order": {"agree": 1, "disagree": 0}, "mean_difference": 0.005, "mean_absolute_difference_as_percent_of_the_mean_size": 0.3, "mean_absolute_difference_in_changes_between_members_as_percent_of_their_mean_size": 1.3}, "RPBE against r²SCAN+rVV10": {"on_each_member's_sign": {"agree": 2, "disagree": 0}, "on_each_pair's_order": {"agree": 1, "disagree": 0}, "mean_difference": 0.71, "mean_absolute_difference_as_percent_of_the_mean_size": 39.3, "mean_absolute_difference_in_changes_between_members_as_percent_of_their_mean_size": 37.3}}}]}